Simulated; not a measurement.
{"formula": "Gd2Co2I", "space_group": "P-6m2", "property": "Mössbauer parameters", "of": {"nucleus": "155Gd"}, "method": {"name": "r²SCAN", "program": "dft", "known_error": "In our tests its isomer shifts missed 17 measured ones by 0.02 mm/s on average, of a range of 0.7."}, "notes": ["The parameters are for atoms at rest. Velocities are for the γ ray of 86.5 keV. The coupling is eQVzz, for the ground level's tabulated quadrupole moment Q of +1270 mb (Stone, IAEA, INDC(NDS)-0833, 2021).", "The isomer shift is against a source in SmPd₃, from the density at the nucleus by a straight line that is fitted to the measured shifts of 17 sites. Thirteen of those sites are in closely related silicides, and none is in an oxide. In our tests on three metals, Vzz was 0.4 to 1.6 times the measured one.", "Spin–orbit coupling is left out, which can move the gradients at and beside Gd and I. In our tests it moved some heavy elements' by next to nothing, and Bi's in Bi₂Se₃ by over half.", "The gradients are those of the magnetic state, whose order, uneven filling of the orbitals or slight distortion can give a site a gradient or an asymmetry that the structure's symmetry forbids.", "The remaining notes are on the crystal's structure and ground state.", "r²SCAN can give a metal moments that are too large, or that the real one lacks, and can choose the wrong order."], "caution": "The crystal's structure or ground state is in some doubt; see the notes after the results.", "structure": {"cell": {"a": 4.008, "c": 8.585}, "sites": [["Gd", "2g", 0, 0, 0.211], ["Co", "1c", "1/3", "2/3", 0], ["Co", "1e", "2/3", "1/3", 0], ["I", "1d", "1/3", "2/3", 0.5]], "relaxed_in": "r²SCAN", "starting_structure": "a calculated one from the Open Quantum Materials Database"}, "values": {"sites": {"Gd": {"isomer_shift_mm_per_s": 0.22, "quadrupole_coupling_mm_per_s": 0.53, "Vzz_1e21_V_per_m2": 1.21, "asymmetry": 0, "Vzz_axis": "along c"}}}, "ground_state": {"method": "r²SCAN", "program": "dft", "energy_above_hull_meV_per_atom": 0, "magnetic_order": "antiferromagnetic", "kind_of_order_is_decided_in_this_method": false}, "notes_on_the_results": {"notes": ["No hyperfine field is given, since in our tests at Eu and Gd its contact part was 3 to 8 times the whole measured field.", "The remaining notes are on the crystal's structure and ground state.", "The magnetic order is undecided, since the lowest states are too close to rank with confidence."]}, "run_times": {"this_property": ["r²SCAN single point with electric field gradients, 2 runs (10 atoms, spin-polarised): 1.7 min (1,024 k-points) and 2.6 min (2,000 k-points) on 16 vCPUs (Intel Xeon)."]}}